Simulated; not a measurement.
{"formula": "LaAuSnTe3", "space_group": "Cmcm", "property": "Mössbauer parameters", "of": {"nucleus": "119Sn"}, "method": {"name": "r²SCAN+rVV10", "program": "dft", "known_error": "In our tests its isomer shifts missed 27 measured ones by 0.12 mm/s on average, and its splittings were typically a quarter off, and too large for tin(II)."}, "notes": ["The parameters are for atoms at rest. Velocities are for the γ ray of 23.87 keV. The splitting has the sign of eQVzz, for the excited level's tabulated quadrupole moment Q of −132 mb (Stone, IAEA, INDC(NDS)-0833, 2021).", "The isomer shift is against CaSnO₃ or SnO₂, from the density at the nucleus by a straight line that is fitted to the measured shifts of 27 sites. How well it ranks similar crystals hasn't been tested.", "Spin–orbit coupling is left out, which can move the gradients at and beside Au, Sn and Te. In our tests it moved some heavy elements' by next to nothing, and Bi's in Bi₂Se₃ by over half.", "The remaining notes are on the crystal's structure and ground state.", "Without spin–orbit coupling, a narrow gap in r²SCAN+rVV10 of a compound of Sb, Te, Hg or Tl can be too wide as well as too narrow."], "values": {"sites": {"Sn": {"isomer_shift_mm_per_s": 3.69, "quadrupole_splitting_mm_per_s": -0.4, "Vzz_1e21_V_per_m2": 4.43, "asymmetry": 0.76, "Vzz_axis": "along b"}}}, "structure": {"cell": {"a": 4.336, "b": 14.799, "c": 11.475}, "sites": [["La", "4a", 0, 0, 0], ["Au", "4c", 0, 0.474, 0.25], ["Sn", "4c", 0, 0.7724, 0.25], ["Te", "4c", 0, 0.0961, 0.25], ["Te", "8f", 0, 0.3478, 0.0694]], "relaxed_in": "r²SCAN+rVV10", "starting_structure": "a calculated one from the Open Quantum Materials Database"}, "ground_state": {"method": "r²SCAN+rVV10", "program": "dft", "energy_above_hull_meV_per_atom": 104, "magnetic_order": "none"}, "notes_on_the_results": {"notes": ["By Löwdin's projections, Sn's valence shell holds 1.92 s and 1.80 p electrons, of which the p orbital along the axis of Vzz holds 0.59 electrons, and the two across it 0.60 each on average. These counts move charge from anions to cations, so they compare only between sites with like neighbours, and to about 0.03 electron. In our tests an imbalance of under 0.2 electron followed the gradient poorly. In a few test crystals an s electron was worth about +3.6 mm/s of shift, and a p electron −0.4."]}, "run_times": {"this_property": ["r²SCAN+rVV10 single point with electric field gradients (12 atoms, 120 k-points): 32 s on 4 vCPUs (AMD EPYC).", "r²SCAN+rVV10 single point (12 atoms, 120 k-points): 46 s on 4 vCPUs (AMD EPYC).", "Together these used 5.2 vCPU-minutes."]}}